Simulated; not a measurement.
{"formula": "C3H12BiCl3N6S3", "space_group": "Cc", "property": "effective masses", "method": {"name": "r²SCAN+rVV10 without spin–orbit coupling or phonons, as the bare bands' conductivity masses, averaged over each edge's carriers at 300 K", "program": "The DFT code and BoltzTraP2 26.3.1"}, "notes": ["A carrier's mass is the harmonic mean over directions.", "The distance to the next band is the least at one k-point, among the states within 0.1 eV of the edge.", "Spin–orbit coupling on its heavy atoms can change the masses markedly.", "Coordinates of k are in the reciprocal axes of the conventional cell.", "The remaining notes are on the crystal's structure and ground state.", "Without spin–orbit coupling, the gap in r²SCAN+rVV10 of a compound of Pb, Bi or Po can be far wider than the real one, as it is in PbTe and Bi₂Te₃.", "With spin–orbit coupling a gap in r²SCAN+rVV10 is usually too narrow, so it needn't be nearer the real one than the gap without."], "caution": "Some of these results are doubtful; see the notes after them.", "values": {"electron_mass_mₑ": 2.2, "electron_masses_by_direction_mₑ": {"at 7° from [101]": 1.4, "along b": 2.6, "at 25° from [10−1]": 3.7}, "electron_density_of_states_mass_mₑ": 2.9, "effective_density_of_conduction_states_at_300_K_per_cm3": 1.2e+20, "conduction_bottom_at": "near k = (0.55, 0, −0.17)", "distance_to_the_next_conduction_band_eV": 0.04, "hole_mass_mₑ": 5.7, "hole_masses_by_direction_mₑ": {"at 18° from the normal to the ab plane": 3.5, "along b": 7.6, "at 18° from a": 9.3}, "hole_density_of_states_mass_mₑ": 8.0, "effective_density_of_valence_states_at_300_K_per_cm3": 5.7e+20, "valence_top_at": "near k = (0.5, 0.31, 0.22)", "distance_to_the_next_valence_band_eV": 0.0}, "structure": {"cell": {"a": 8.327, "b": 11.834, "c": 15.157, "beta": 91.91}, "sites": [["Bi", "4a", -0.003, 0.0654, 0.0026], ["C", "4a", 0.0659, 0.2182, 0.1943], ["C", "4a", 0.4096, 0.078, 0.9561], ["C", "4a", 0.4248, 0.2833, 0.3022], ["N", "4a", 0.0193, 0.2965, 0.7704], ["N", "4a", 0.1135, 0.1301, 0.2419], ["N", "4a", 0.3899, 0.3734, 0.2538], ["N", "4a", 0.4643, 0.208, 0.7275], ["N", "4a", 0.4721, 0.1753, 0.9825], ["N", "4a", 0.4743, 0.0182, 0.4827], ["H", "4a", 0.0736, 0.2858, 0.712], ["H", "4a", 0.0609, 0.1113, 0.2996], ["H", "4a", 0.0684, 0.3543, 0.8123], ["H", "4a", 0.0689, 0.3228, 0.5249], ["H", "4a", 0.0716, 0.4811, 0.0251], ["H", "4a", 0.1905, 0.074, 0.2165], ["H", "4a", 0.3179, 0.4341, 0.2776], ["H", "4a", 0.445, 0.3878, 0.1959], ["H", "4a", 0.411, 0.2238, 0.7855], ["H", "4a", 0.4085, 0.1525, 0.686], ["H", "4a", 0.4225, 0.2492, 0.9612], ["H", "4a", 0.425, 0.0929, 0.4628], ["S", "4a", 0.1428, 0.2421, 0.0913], ["S", "4a", 0.2436, 0.0775, 0.883], ["S", "4a", 0.3397, 0.2656, 0.4038], ["Cl", "4a", 0.154, 0.1015, 0.6016], ["Cl", "4a", 0.2527, 0.4248, 0.6204], ["Cl", "4a", 0.3358, 0.4072, 0.89]], "relaxed_in": "r²SCAN+rVV10", "starting_structure": "a measured one from the Crystallography Open Database"}, "ground_state": {"method": "r²SCAN+rVV10", "program": "dft", "energy_above_hull_meV_per_atom": 79, "magnetic_order": "none"}, "notes_on_the_results": {"on_the_method": {"known_error": "We have no test on crystals of molecules or on bands as narrow as its holes', whose masses depend strongly on the functional, and whose real carriers often hop as small polarons."}}, "run_times": {"this_property": ["r²SCAN+rVV10 single point with band energies, 7 runs (56 atoms, 16 k-points): from 13 s (bands at 10 k-points) to 3.8 min (bands at 320 k-points) on 16 vCPUs, summing to 12 min.", "BoltzTraP2, band interpolation and Boltzmann transport (56 atoms, 12 bands, 415 irreducible k-points): 19 s on 4 vCPUs (Intel Xeon).", "Together these used 3.2 vCPU-hours."]}}